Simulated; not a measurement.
{"material": "amorphous B₀.₆Be₀.₄O₁.₃ on 4H-SiC", "family": "amorphous insulators on GaN and silicon carbide", "design": {"channel": "4H-SiC", "host": "B", "guest": "Be", "share": 0.4, "nitrogen": 0}, "what": "one periodic stack of amorphous B₀.₆Be₀.₄O₁.₃ and 4H-SiC(0001), with two interfaces", "formula": "Be23B34C120H24O86Si120", "method": "Quenched from the melt with the learned potential PET-MAD, and partly relaxed in r²SCAN with the channel's inner planes held. The barriers use this stack's line-up, HSE06 edges for the channel, and dielectric-dependent PBE0 edges for the vibrating glass. The channel is two mirrored halves, whose backs are capped with hydrogen and face each other across a gap.", "check_against_measurements": {"summary": "Barriers for holes were compared with 18 photoemission values from three groups, mostly of simple oxides on GaN. A change of insulator within one group's values was 0.63 eV off, against 1.03 eV for predicting no change, but among the metal oxides alone it was hardly better than predicting no change. Barriers for electrons failed the same check (1.6 eV off, no better than no change), and oxynitrides, the interface's own dipole and the other properties are unchecked.", "properties": {"barrier for holes": {"bar": "missed, with an error in a change of 0.63 eV, where 0.5 was allowed and predicting no change gives 1.03", "least_change_taken_as_resolved": "0.65 eV"}}, "failed": {"barrier for electrons": "an error in a change of 1.63 eV, against a bar of 0.50 and 1.60 for predicting no change"}}, "known_limit": "Against 12 measured cases on GaN and SiC, ten of this method's conduction edges were within about 0.8 eV, as often high as low. MgO's was about 3 eV too low, and that of an oxide of Al and Ti 1.5 eV too high. So a change in the barrier for electrons between insulators was no better than predicting none.", "caveats": ["By our own rule, a cell is partly crystallised if its cations' strongest Bragg peak is over half a perfect crystal's. Glassy ones have 0.15 to 0.4 of it, and some lie between.", "The hybrid's gaps of these glasses can miss those of real films by about 2 eV either way. Silica's is 9.9 eV against a measured 8.9 (Afanas'ev and Stesmans, 2000), and MgO's barriers on GaN are 2.3 eV for holes and 0.1 for electrons, against a measured 1.2 and 2.8 (Supardan and colleagues, 2019)."], "quench_ps": 14.4, "partly_crystallised": false, "strongest_bragg_peak_of_the_cations": 0.199, "barriers_ev": {"electrons": 3.004, "holes": 3.051}, "r2scan_gap_at_one_k_point_ev": 2.787, "largest_force_left_ev_angstrom": 0.07, "structure_from_learned_potential": {"lattice_angstrom": [[9.228, 5.328, 0.0], [-9.228, 5.328, 0.0], [0.0, 0.0, 46.284]], "sites_fractional": [["Si", 0.0051, 0.5108, 0.5924], ["Si", 0.1627, 0.8312, 0.5877], ["Si", 0.0041, 0.0018, 0.593], ["Si", 0.1641, 0.3354, 0.5926], ["Si", 0.3288, 0.6715, 0.5929], ["Si", 0.3253, 0.1651, 0.5899], ["Si", 0.5055, 0.4986, 0.5945], ["Si", 0.6652, 0.838, 0.5923], ["Si", 0.4927, 0.0092, 0.5937], ["Si", 0.6718, 0.3377, 0.59], ["Si", 0.8337, 0.6735, 0.5918], ["Si", 0.8294, 0.1748, 0.593], ["C", 0.1678, 0.667, 0.5757], ["C", 0.3287, 0.0016, 0.5769], ["C", 0.1628, 0.17, 0.5777], ["C", 0.3367, 0.5033, 0.5815], ["C", 0.4974, 0.8396, 0.5805], ["C", 0.4996, 0.3324, 0.579], ["C", 0.664, 0.6686, 0.579], ["C", 0.8357, 0.0066, 0.5807], ["C", 0.664, 0.1683, 0.578], ["C", 0.8359, 0.5071, 0.5782], ["C", 0.9967, 0.8361, 0.5773], ["C", 0.9987, 0.3384, 0.5796], ["Si", 0.1669, 0.666, 0.5365], ["Si", 0.3332, 0.0003, 0.5369], ["Si", 0.1653, 0.1669, 0.5374], ["Si", 0.3344, 0.5009, 0.5388], ["Si", 0.4991, 0.8345, 0.5386], ["Si", 0.5, 0.3334, 0.5377], ["Si", 0.6656, 0.6666, 0.5381], ["Si", 0.8342, 0.0016, 0.5385], ["Si", 0.666, 0.1664, 0.5375], ["Si", 0.8344, 0.5017, 0.5375], ["Si", 0.9987, 0.8337, 0.5371], ["Si", 0.9997, 0.3342, 0.5382], ["C", 0.1667, 0.5, 0.5242], ["C", 0.3333, 0.8333, 0.5242], ["C", 0.1667, 1.0, 0.5242], ["C", 0.3333, 0.3333, 0.5242], ["C", 0.5, 0.6667, 0.5242], ["C", 0.5, 0.1667, 0.5242], ["C", 0.6667, 0.5, 0.5242], ["C", 0.8333, 0.8333, 0.5242], ["C", 0.6667, 1.0, 0.5242], ["C", 0.8333, 0.3333, 0.5242], ["C", 0.0, 0.6667, 0.5242], ["C", 0.0, 0.1667, 0.5242], ["Si", 0.1667, 0.5, 0.4833], ["Si", 0.3333, 0.8333, 0.4833], ["Si", 0.1667, 1.0, 0.4833], ["Si", 0.3333, 0.3333, 0.4833], ["Si", 0.5, 0.6667, 0.4833], ["Si", 0.5, 0.1667, 0.4833], ["Si", 0.6667, 0.5, 0.4833], ["Si", 0.8333, 0.8333, 0.4833], ["Si", 0.6667, 1.0, 0.4833], ["Si", 0.8333, 0.3333, 0.4833], ["Si", 0.0, 0.6667, 0.4833], ["Si", 0.0, 0.1667, 0.4833], ["C", 0.1667, 0.6667, 0.4697], ["C", 0.3333, 0.0, 0.4697], ["C", 0.1667, 0.1667, 0.4697], ["C", 0.3333, 0.5, 0.4697], ["C", 0.5, 0.8333, 0.4697], ["C", 0.5, 0.3333, 0.4697], ["C", 0.6667, 0.6667, 0.4697], ["C", 0.8333, 0.0, 0.4697], ["C", 0.6667, 0.1667, 0.4697], ["C", 0.8333, 0.5, 0.4697], ["C", 0.0, 0.8333, 0.4697], ["C", 0.0, 0.3333, 0.4697], ["Si", 0.1667, 0.6667, 0.4289], ["Si", 0.3333, 0.0, 0.4289], ["Si", 0.1667, 0.1667, 0.4289], ["Si", 0.3333, 0.5, 0.4289], ["Si", 0.5, 0.8333, 0.4289], ["Si", 0.5, 0.3333, 0.4289], ["Si", 0.6667, 0.6667, 0.4289], ["Si", 0.8333, 0.0, 0.4289], ["Si", 0.6667, 0.1667, 0.4289], ["Si", 0.8333, 0.5, 0.4289], ["Si", 0.0, 0.8333, 0.4289], ["Si", 0.0, 0.3333, 0.4289], ["C", 1.0, 0.5, 0.4154], ["C", 0.1667, 0.8333, 0.4154], ["C", 0.0, 0.0, 0.4154], ["C", 0.1667, 0.3333, 0.4154], ["C", 0.3333, 0.6667, 0.4154], ["C", 0.3333, 0.1667, 0.4154], ["C", 0.5, 0.5, 0.4154], ["C", 0.6667, 0.8333, 0.4154], ["C", 0.5, 1.0, 0.4154], ["C", 0.6667, 0.3333, 0.4154], ["C", 0.8333, 0.6667, 0.4154], ["C", 0.8333, 0.1667, 0.4154], ["Si", 1.0, 0.5, 0.3745], ["Si", 0.1667, 0.8333, 0.3745], ["Si", 0.0, 0.0, 0.3745], ["Si", 0.1667, 0.3333, 0.3745], ["Si", 0.3333, 0.6667, 0.3745], ["Si", 0.3333, 0.1667, 0.3745], ["Si", 0.5, 0.5, 0.3745], ["Si", 0.6667, 0.8333, 0.3745], ["Si", 0.5, 1.0, 0.3745], ["Si", 0.6667, 0.3333, 0.3745], ["Si", 0.8333, 0.6667, 0.3745], ["Si", 0.8333, 0.1667, 0.3745], ["C", 0.1667, 0.6667, 0.3609], ["C", 0.3333, 0.0, 0.3609], ["C", 0.1667, 0.1667, 0.3609], ["C", 0.3333, 0.5, 0.3609], ["C", 0.5, 0.8333, 0.3609], ["C", 0.5, 0.3333, 0.3609], ["C", 0.6667, 0.6667, 0.3609], ["C", 0.8333, 0.0, 0.3609], ["C", 0.6667, 0.1667, 0.3609], ["C", 0.8333, 0.5, 0.3609], ["C", 0.0, 0.8333, 0.3609], ["C", 0.0, 0.3333, 0.3609], ["H", 0.1667, 0.6667, 0.3377], ["H", 0.3333, 0.0, 0.3377], ["H", 0.1667, 0.1667, 0.3377], ["H", 0.3333, 0.5, 0.3377], ["H", 0.5, 0.8333, 0.3377], ["H", 0.5, 0.3333, 0.3377], ["H", 0.6667, 0.6667, 0.3377], ["H", 0.8333, 0.0, 0.3377], ["H", 0.6667, 0.1667, 0.3377], ["H", 0.8333, 0.5, 0.3377], ["H", 0.0, 0.8333, 0.3377], ["H", 0.0, 0.3333, 0.3377], ["Si", 0.0053, 0.5055, 0.9991], ["Si", 0.1738, 0.8368, 0.9994], ["Si", 0.0064, 0.0052, 0.9999], ["Si", 0.1573, 0.3315, 0.9996], ["Si", 0.3322, 0.6681, 0.0018], ["Si", 0.3274, 0.1682, 0.9999], ["Si", 0.4991, 0.507, 0.9985], ["Si", 0.665, 0.8364, 0.0008], ["Si", 0.5005, 0.004, 0.0025], ["Si", 0.6695, 0.3401, 0.9987], ["Si", 0.8353, 0.6725, 0.0001], ["Si", 0.8304, 0.1668, 0.0011], ["C", 0.1682, 0.6701, 0.0143], ["C", 0.3344, 0.0052, 0.014], ["C", 0.1659, 0.1707, 0.0146], ["C", 0.3292, 0.4988, 0.0132], ["C", 0.4992, 0.8353, 0.015], ["C", 0.4994, 0.3371, 0.0112], ["C", 0.6673, 0.6703, 0.0136], ["C", 0.835, 0.0006, 0.0131], ["C", 0.6668, 0.1717, 0.0137], ["C", 0.8361, 0.5047, 0.0125], ["C", 0.0051, 0.8372, 0.0126], ["C", 0.995, 0.3348, 0.014], ["Si", 0.1668, 0.6672, 0.0546], ["Si", 0.333, 0.0008, 0.0546], ["Si", 0.1666, 0.1675, 0.0547], ["Si", 0.3324, 0.4992, 0.0541], ["Si", 0.4996, 0.8332, 0.0552], ["Si", 0.4999, 0.3343, 0.0535], ["Si", 0.6666, 0.6672, 0.0543], ["Si", 0.834, 0.9998, 0.0543], ["Si", 0.667, 0.1683, 0.0546], ["Si", 0.834, 0.5007, 0.0539], ["Si", 0.0012, 0.8341, 0.054], ["Si", 0.9992, 0.3338, 0.0544], ["C", 0.1667, 0.5, 0.0679], ["C", 0.3333, 0.8333, 0.0679], ["C", 0.1667, 1.0, 0.0679], ["C", 0.3333, 0.3333, 0.0679], ["C", 0.5, 0.6667, 0.0679], ["C", 0.5, 0.1667, 0.0679], ["C", 0.6667, 0.5, 0.0679], ["C", 0.8333, 0.8333, 0.0679], ["C", 0.6667, 1.0, 0.0679], ["C", 0.8333, 0.3333, 0.0679], ["C", 0.0, 0.6667, 0.0679], ["C", 0.0, 0.1667, 0.0679], ["Si", 0.1667, 0.5, 0.1088], ["Si", 0.3333, 0.8333, 0.1088], ["Si", 0.1667, 1.0, 0.1088], ["Si", 0.3333, 0.3333, 0.1088], ["Si", 0.5, 0.6667, 0.1088], ["Si", 0.5, 0.1667, 0.1088], ["Si", 0.6667, 0.5, 0.1088], ["Si", 0.8333, 0.8333, 0.1088], ["Si", 0.6667, 1.0, 0.1088], ["Si", 0.8333, 0.3333, 0.1088], ["Si", 0.0, 0.6667, 0.1088], ["Si", 0.0, 0.1667, 0.1088], ["C", 0.1667, 0.6667, 0.1224], ["C", 0.3333, 0.0, 0.1224], ["C", 0.1667, 0.1667, 0.1224], ["C", 0.3333, 0.5, 0.1224], ["C", 0.5, 0.8333, 0.1224], ["C", 0.5, 0.3333, 0.1224], ["C", 0.6667, 0.6667, 0.1224], ["C", 0.8333, 0.0, 0.1224], ["C", 0.6667, 0.1667, 0.1224], ["C", 0.8333, 0.5, 0.1224], ["C", 0.0, 0.8333, 0.1224], ["C", 0.0, 0.3333, 0.1224], ["Si", 0.1667, 0.6667, 0.1632], ["Si", 0.3333, 0.0, 0.1632], ["Si", 0.1667, 0.1667, 0.1632], ["Si", 0.3333, 0.5, 0.1632], ["Si", 0.5, 0.8333, 0.1632], ["Si", 0.5, 0.3333, 0.1632], ["Si", 0.6667, 0.6667, 0.1632], ["Si", 0.8333, 0.0, 0.1632], ["Si", 0.6667, 0.1667, 0.1632], ["Si", 0.8333, 0.5, 0.1632], ["Si", 0.0, 0.8333, 0.1632], ["Si", 0.0, 0.3333, 0.1632], ["C", 1.0, 0.5, 0.1767], ["C", 0.1667, 0.8333, 0.1767], ["C", 0.0, 0.0, 0.1767], ["C", 0.1667, 0.3333, 0.1767], ["C", 0.3333, 0.6667, 0.1767], ["C", 0.3333, 0.1667, 0.1767], ["C", 0.5, 0.5, 0.1767], ["C", 0.6667, 0.8333, 0.1767], ["C", 0.5, 1.0, 0.1767], ["C", 0.6667, 0.3333, 0.1767], ["C", 0.8333, 0.6667, 0.1767], ["C", 0.8333, 0.1667, 0.1767], ["Si", 1.0, 0.5, 0.2176], ["Si", 0.1667, 0.8333, 0.2176], ["Si", 0.0, 0.0, 0.2176], ["Si", 0.1667, 0.3333, 0.2176], ["Si", 0.3333, 0.6667, 0.2176], ["Si", 0.3333, 0.1667, 0.2176], ["Si", 0.5, 0.5, 0.2176], ["Si", 0.6667, 0.8333, 0.2176], ["Si", 0.5, 1.0, 0.2176], ["Si", 0.6667, 0.3333, 0.2176], ["Si", 0.8333, 0.6667, 0.2176], ["Si", 0.8333, 0.1667, 0.2176], ["C", 0.1667, 0.6667, 0.2312], ["C", 0.3333, 0.0, 0.2312], ["C", 0.1667, 0.1667, 0.2312], ["C", 0.3333, 0.5, 0.2312], ["C", 0.5, 0.8333, 0.2312], ["C", 0.5, 0.3333, 0.2312], ["C", 0.6667, 0.6667, 0.2312], ["C", 0.8333, 0.0, 0.2312], ["C", 0.6667, 0.1667, 0.2312], ["C", 0.8333, 0.5, 0.2312], ["C", 0.0, 0.8333, 0.2312], ["C", 0.0, 0.3333, 0.2312], ["H", 0.1667, 0.6667, 0.2543], ["H", 0.3333, 0.0, 0.2543], ["H", 0.1667, 0.1667, 0.2543], ["H", 0.3333, 0.5, 0.2543], ["H", 0.5, 0.8333, 0.2543], ["H", 0.5, 0.3333, 0.2543], ["H", 0.6667, 0.6667, 0.2543], ["H", 0.8333, 0.0, 0.2543], ["H", 0.6667, 0.1667, 0.2543], ["H", 0.8333, 0.5, 0.2543], ["H", 0.0, 0.8333, 0.2543], ["H", 0.0, 0.3333, 0.2543], ["B", 0.3039, 0.3934, 0.8761], ["O", 0.3559, 0.2452, 0.7654], ["O", 0.5367, 0.4809, 0.6297], ["Be", 0.1588, 0.3738, 0.7838], ["O", 0.7171, 0.506, 0.6739], ["O", 0.0105, 0.1064, 0.8355], ["O", 0.1681, 0.7719, 0.8834], ["Be", 0.868, 0.0771, 0.7757], ["B", 0.1012, 0.2176, 0.9085], ["Be", 0.8186, 0.5345, 0.8837], ["O", 0.013, 0.9321, 0.8777], ["Be", 0.4322, 0.7128, 0.7413], ["O", 0.2256, 0.9896, 0.6611], ["B", 0.7581, 0.269, 0.8227], ["O", 0.2754, 0.6746, 0.7403], ["O", 0.3754, 0.8964, 0.9178], ["O", 0.5212, 0.0216, 0.8774], ["B", 0.1626, 0.5407, 0.7425], ["B", 0.6085, 0.8883, 0.7828], ["B", 0.7104, 0.0292, 0.7306], ["Be", 0.3448, 0.7178, 0.6627], ["O", 0.2956, 0.1518, 0.9647], ["O", 0.8894, 0.7624, 0.7829], ["O", 0.1502, 0.8026, 0.6217], ["B", 0.8233, 0.6812, 0.8408], ["B", 0.404, 0.3661, 0.7807], ["O", 0.3311, 0.4894, 0.8541], ["O", 0.6385, 0.0076, 0.9201], ["O", 0.7479, 0.6642, 0.7171], ["O", 0.1726, 0.1578, 0.9228], ["O", 0.2919, 0.576, 0.6857], ["B", 0.1537, 0.4572, 0.6931], ["B", 0.2253, 0.4968, 0.8365], ["B", 0.589, 0.2529, 0.6812], ["Be", 0.6911, 0.7805, 0.7086], ["Be", 0.169, 0.6105, 0.7927], ["O", 0.094, 0.4509, 0.7193], ["O", 0.1589, 0.9078, 0.8369], ["O", 0.0303, 0.5448, 0.6273], ["Be", 0.4299, 0.6163, 0.795], ["O", 0.7754, 0.1224, 0.755], ["O", 0.8212, 0.6698, 0.6274], ["O", 0.1899, 0.7391, 0.6654], ["B", 0.8554, 0.672, 0.937], ["Be", 0.8739, 0.796, 0.6545], ["O", 0.5698, 0.2514, 0.7105], ["B", 0.1325, 0.8396, 0.666], ["Be", 0.9491, 0.961, 0.8491], ["B", 0.0506, 0.2085, 0.8162], ["O", 0.813, 0.9142, 0.9038], ["O", 0.5565, 0.3373, 0.9205], ["O", 0.8099, 0.1994, 0.6281], ["O", 0.1383, 0.3592, 0.8192], ["B", 0.6649, 0.1348, 0.776], ["Be", 0.7655, 0.7895, 0.8014], ["B", 0.9678, 0.4407, 0.8563], ["B", 0.2509, 0.7768, 0.9055], ["O", 0.8375, 0.6889, 0.9653], ["B", 0.1658, 0.1153, 0.9508], ["O", 0.752, 0.9199, 0.7878], ["O", 0.5058, 0.6746, 0.7158], ["O", 0.207, 0.8425, 0.9646], ["O", 0.4801, 0.0417, 0.6275], ["O", 0.8904, 0.3756, 0.8328], ["O", 0.4463, 0.4762, 0.6834], ["Be", 0.3892, 0.0962, 0.6451], ["B", 0.1327, 0.2809, 0.6553], ["Be", 0.1829, 0.6033, 0.9495], ["O", 0.7501, 0.2536, 0.7938], ["O", 0.0327, 0.0257, 0.9644], ["O", 0.6783, 0.8459, 0.6268], ["O", 0.5072, 0.0002, 0.9667], ["O", 0.5643, 0.1673, 0.758], ["B", 0.6571, 0.1079, 0.8635], ["O", 0.2876, 0.6126, 0.8143], ["B", 0.7345, 0.5863, 0.6958], ["O", 0.037, 0.5214, 0.9646], ["O", 0.5019, 0.7567, 0.7723], ["Be", 0.4234, 0.1573, 0.7746], ["Be", 0.3578, 0.9188, 0.9517], ["O", 0.3402, 0.4522, 0.7796], ["B", 0.9824, 0.7247, 0.7869], ["O", 0.9638, 0.1867, 0.9176], ["O", 0.6815, 0.3523, 0.9635], ["O", 0.7962, 0.5332, 0.9255], ["Be", 0.7059, 0.515, 0.64], ["B", 0.612, 0.5331, 0.811], ["B", 0.7377, 0.2593, 0.6415], ["O", 0.1137, 0.4825, 0.7699], ["O", 0.5768, 0.994, 0.7877], ["O", 0.7362, 0.5582, 0.8249], ["O", 0.7042, 0.3566, 0.6261], ["O", 0.3403, 0.6692, 0.9651], ["O", 0.407, 0.3751, 0.8891], ["B", 0.4231, 0.5769, 0.6947], ["B", 0.5209, 0.9808, 0.9046], ["O", 0.6455, 0.1806, 0.8401], ["Be", 0.655, 0.9987, 0.9534], ["O", 0.079, 0.6908, 0.7913], ["O", 0.0214, 0.1896, 0.7862], ["O", 0.9116, 0.6749, 0.8613], ["O", 0.5199, 0.3999, 0.7997], ["B", 0.6751, 0.4059, 0.9371], ["O", 0.2921, 0.6764, 0.6278], ["O", 0.3437, 0.0412, 0.7985], ["O", 0.994, 0.7926, 0.6715], ["O", 0.1197, 0.5166, 0.8557], ["O", 0.701, 0.2393, 0.6698], ["O", 0.7428, 0.9292, 0.7239], ["O", 0.6575, 0.4719, 0.8776], ["O", 0.2979, 0.1518, 0.625], ["O", 0.1624, 0.3125, 0.8863], ["O", 0.1549, 0.1724, 0.6639], ["O", 0.7778, 0.1136, 0.8721], ["B", 0.1543, 0.6836, 0.6352], ["O", 0.635, 0.8381, 0.9652], ["O", 0.1594, 0.3322, 0.6276], ["O", 0.5046, 0.5444, 0.9643], ["Be", 0.4967, 0.6803, 0.9585], ["O", 0.5925, 0.6483, 0.806], ["O", 0.9291, 0.4709, 0.8828], ["O", 0.6064, 0.0523, 0.7178], ["O", 0.7369, 0.7984, 0.6718], ["B", 0.9147, 0.8793, 0.9008], ["Be", 0.969, 0.2178, 0.95], ["B", 0.5803, 0.1571, 0.7283], ["O", 0.12, 0.3095, 0.9653], ["O", 0.0287, 0.9896, 0.6283], ["B", 0.165, 0.073, 0.6452], ["B", 0.6352, 0.8122, 0.6552], ["Be", 0.1007, 0.5871, 0.8864], ["Be", 0.806, 0.0566, 0.9009], ["Be", 0.4678, 0.3912, 0.6599], ["O", 0.0859, 0.3441, 0.6751], ["O", 0.2031, 0.638, 0.9159], ["O", 0.8342, 0.8129, 0.8339], ["O", 0.9309, 0.7821, 0.9185], ["B", 0.543, 0.3989, 0.8944], ["O", 0.8144, 0.143, 0.9654], ["B", 0.2541, 0.9761, 0.8183], ["O", 0.51, 0.7941, 0.665], ["O", 0.4816, 0.2482, 0.6639], ["Be", 0.0707, 0.8259, 0.8662]]}, "structure_after_r2scan": {"lattice_angstrom": [[9.228, 5.328, 0.0], [-9.228, 5.328, 0.0], [0.0, 0.0, 46.284]], "sites_fractional": [["Si", 0.0041, 0.5066, 0.5922], ["Si", 0.1624, 0.8282, 0.5879], ["Si", 0.0049, 0.9994, 0.5927], ["Si", 0.1638, 0.3319, 0.5923], ["Si", 0.3287, 0.6678, 0.5927], ["Si", 0.3259, 0.1626, 0.5899], ["Si", 0.5049, 0.4943, 0.5946], ["Si", 0.6657, 0.8348, 0.5928], ["Si", 0.4927, 0.0052, 0.5936], ["Si", 0.671, 0.3332, 0.5897], ["Si", 0.8328, 0.6691, 0.5918], ["Si", 0.8295, 0.1707, 0.5925], ["C", 0.1675, 0.6644, 0.5758], ["C", 0.3283, 0.9986, 0.5771], ["C", 0.1636, 0.1678, 0.5775], ["C", 0.3363, 0.5002, 0.5815], ["C", 0.498, 0.8363, 0.5807], ["C", 0.4995, 0.3294, 0.5788], ["C", 0.6638, 0.6658, 0.5793], ["C", 0.8354, 0.0031, 0.5807], ["C", 0.6637, 0.1647, 0.5778], ["C", 0.835, 0.5034, 0.5782], ["C", 0.9964, 0.8326, 0.5774], ["C", 0.9987, 0.3353, 0.5794], ["Si", 0.1669, 0.6656, 0.5366], ["Si", 0.333, 0.9997, 0.5371], ["Si", 0.1654, 0.1664, 0.5373], ["Si", 0.3346, 0.5004, 0.5388], ["Si", 0.4992, 0.834, 0.5386], ["Si", 0.4999, 0.3327, 0.5377], ["Si", 0.6655, 0.666, 0.5382], ["Si", 0.8342, 0.001, 0.5386], ["Si", 0.6658, 0.1657, 0.5374], ["Si", 0.8343, 0.5011, 0.5375], ["Si", 0.9986, 0.833, 0.5372], ["Si", 0.9996, 0.3338, 0.5381], ["C", 0.1667, 0.5, 0.5242], ["C", 0.3333, 0.8333, 0.5242], ["C", 0.1667, 1.0, 0.5242], ["C", 0.3333, 0.3333, 0.5242], ["C", 0.5, 0.6667, 0.5242], ["C", 0.5, 0.1667, 0.5242], ["C", 0.6667, 0.5, 0.5242], ["C", 0.8333, 0.8333, 0.5242], ["C", 0.6667, 1.0, 0.5242], ["C", 0.8333, 0.3333, 0.5242], ["C", 0.0, 0.6667, 0.5242], ["C", 0.0, 0.1667, 0.5242], ["Si", 0.1667, 0.5, 0.4833], ["Si", 0.3333, 0.8333, 0.4833], ["Si", 0.1667, 1.0, 0.4833], ["Si", 0.3333, 0.3333, 0.4833], ["Si", 0.5, 0.6667, 0.4833], ["Si", 0.5, 0.1667, 0.4833], ["Si", 0.6667, 0.5, 0.4833], ["Si", 0.8333, 0.8333, 0.4833], ["Si", 0.6667, 1.0, 0.4833], ["Si", 0.8333, 0.3333, 0.4833], ["Si", 0.0, 0.6667, 0.4833], ["Si", 0.0, 0.1667, 0.4833], ["C", 0.1667, 0.6667, 0.4697], ["C", 0.3333, 0.0, 0.4697], ["C", 0.1667, 0.1667, 0.4697], ["C", 0.3333, 0.5, 0.4697], ["C", 0.5, 0.8333, 0.4697], ["C", 0.5, 0.3333, 0.4697], ["C", 0.6667, 0.6667, 0.4697], ["C", 0.8333, 0.0, 0.4697], ["C", 0.6667, 0.1667, 0.4697], ["C", 0.8333, 0.5, 0.4697], ["C", 0.0, 0.8333, 0.4697], ["C", 0.0, 0.3333, 0.4697], ["Si", 0.1667, 0.6667, 0.4289], ["Si", 0.3333, 0.0, 0.4289], ["Si", 0.1667, 0.1667, 0.4289], ["Si", 0.3333, 0.5, 0.4289], ["Si", 0.5, 0.8333, 0.4289], ["Si", 0.5, 0.3333, 0.4289], ["Si", 0.6667, 0.6667, 0.4289], ["Si", 0.8333, 0.0, 0.4289], ["Si", 0.6667, 0.1667, 0.4289], ["Si", 0.8333, 0.5, 0.4289], ["Si", 0.0, 0.8333, 0.4289], ["Si", 0.0, 0.3333, 0.4289], ["C", 1.0, 0.5, 0.4154], ["C", 0.1667, 0.8333, 0.4154], ["C", 0.0, 0.0, 0.4154], ["C", 0.1667, 0.3333, 0.4154], ["C", 0.3333, 0.6667, 0.4154], ["C", 0.3333, 0.1667, 0.4154], ["C", 0.5, 0.5, 0.4154], ["C", 0.6667, 0.8333, 0.4154], ["C", 0.5, 1.0, 0.4154], ["C", 0.6667, 0.3333, 0.4154], ["C", 0.8333, 0.6667, 0.4154], ["C", 0.8333, 0.1667, 0.4154], ["Si", 1.0, 0.5, 0.3745], ["Si", 0.1667, 0.8333, 0.3745], ["Si", 0.0, 0.0, 0.3745], ["Si", 0.1667, 0.3333, 0.3745], ["Si", 0.3333, 0.6667, 0.3745], ["Si", 0.3333, 0.1667, 0.3745], ["Si", 0.5, 0.5, 0.3745], ["Si", 0.6667, 0.8333, 0.3745], ["Si", 0.5, 1.0, 0.3745], ["Si", 0.6667, 0.3333, 0.3745], ["Si", 0.8333, 0.6667, 0.3745], ["Si", 0.8333, 0.1667, 0.3745], ["C", 0.1667, 0.6667, 0.3609], ["C", 0.3333, 0.0, 0.3609], ["C", 0.1667, 0.1667, 0.3609], ["C", 0.3333, 0.5, 0.3609], ["C", 0.5, 0.8333, 0.3609], ["C", 0.5, 0.3333, 0.3609], ["C", 0.6667, 0.6667, 0.3609], ["C", 0.8333, 0.0, 0.3609], ["C", 0.6667, 0.1667, 0.3609], ["C", 0.8333, 0.5, 0.3609], ["C", 0.0, 0.8333, 0.3609], ["C", 0.0, 0.3333, 0.3609], ["H", 0.1667, 0.6667, 0.3377], ["H", 0.3333, 0.0, 0.3377], ["H", 0.1667, 0.1667, 0.3377], ["H", 0.3333, 0.5, 0.3377], ["H", 0.5, 0.8333, 0.3377], ["H", 0.5, 0.3333, 0.3377], ["H", 0.6667, 0.6667, 0.3377], ["H", 0.8333, 0.0, 0.3377], ["H", 0.6667, 0.1667, 0.3377], ["H", 0.8333, 0.5, 0.3377], ["H", 0.0, 0.8333, 0.3377], ["H", 0.0, 0.3333, 0.3377], ["Si", 0.0062, 0.5021, 0.9991], ["Si", 0.1756, 0.8342, 0.9991], ["Si", 0.0066, 0.0011, 0.0004], ["Si", 0.1586, 0.3281, 0.9993], ["Si", 0.3331, 0.6649, 0.002], ["Si", 0.329, 0.1648, 0.0004], ["Si", 0.4998, 0.5028, 0.9987], ["Si", 0.6661, 0.8324, 0.0013], ["Si", 0.5018, 0.0007, 0.002], ["Si", 0.6703, 0.3359, 0.9993], ["Si", 0.8355, 0.667, 0.9998], ["Si", 0.8319, 0.1636, 0.0007], ["C", 0.1689, 0.6675, 0.0143], ["C", 0.336, 0.0023, 0.014], ["C", 0.1668, 0.168, 0.0147], ["C", 0.3299, 0.4955, 0.0133], ["C", 0.5, 0.8327, 0.015], ["C", 0.5004, 0.3341, 0.0115], ["C", 0.6688, 0.6668, 0.0135], ["C", 0.8358, 0.9979, 0.0133], ["C", 0.668, 0.1682, 0.0136], ["C", 0.8369, 0.5012, 0.0128], ["C", 0.0049, 0.8329, 0.0123], ["C", 0.9963, 0.3318, 0.0138], ["Si", 0.1668, 0.6668, 0.0546], ["Si", 0.3334, 0.0002, 0.0546], ["Si", 0.1666, 0.1673, 0.0547], ["Si", 0.3321, 0.4983, 0.0541], ["Si", 0.4995, 0.8328, 0.0551], ["Si", 0.4999, 0.3337, 0.0536], ["Si", 0.667, 0.6666, 0.0543], ["Si", 0.8341, 0.9994, 0.0544], ["Si", 0.6672, 0.1675, 0.0545], ["Si", 0.8343, 0.5002, 0.0539], ["Si", 0.0012, 0.8331, 0.0538], ["Si", 0.9992, 0.3331, 0.0543], ["C", 0.1667, 0.5, 0.0679], ["C", 0.3333, 0.8333, 0.0679], ["C", 0.1667, 1.0, 0.0679], ["C", 0.3333, 0.3333, 0.0679], ["C", 0.5, 0.6667, 0.0679], ["C", 0.5, 0.1667, 0.0679], ["C", 0.6667, 0.5, 0.0679], ["C", 0.8333, 0.8333, 0.0679], ["C", 0.6667, 1.0, 0.0679], ["C", 0.8333, 0.3333, 0.0679], ["C", 0.0, 0.6667, 0.0679], ["C", 0.0, 0.1667, 0.0679], ["Si", 0.1667, 0.5, 0.1088], ["Si", 0.3333, 0.8333, 0.1088], ["Si", 0.1667, 1.0, 0.1088], ["Si", 0.3333, 0.3333, 0.1088], ["Si", 0.5, 0.6667, 0.1088], ["Si", 0.5, 0.1667, 0.1088], ["Si", 0.6667, 0.5, 0.1088], ["Si", 0.8333, 0.8333, 0.1088], ["Si", 0.6667, 1.0, 0.1088], ["Si", 0.8333, 0.3333, 0.1088], ["Si", 0.0, 0.6667, 0.1088], ["Si", 0.0, 0.1667, 0.1088], ["C", 0.1667, 0.6667, 0.1224], ["C", 0.3333, 0.0, 0.1224], ["C", 0.1667, 0.1667, 0.1224], ["C", 0.3333, 0.5, 0.1224], ["C", 0.5, 0.8333, 0.1224], ["C", 0.5, 0.3333, 0.1224], ["C", 0.6667, 0.6667, 0.1224], ["C", 0.8333, 0.0, 0.1224], ["C", 0.6667, 0.1667, 0.1224], ["C", 0.8333, 0.5, 0.1224], ["C", 0.0, 0.8333, 0.1224], ["C", 0.0, 0.3333, 0.1224], ["Si", 0.1667, 0.6667, 0.1632], ["Si", 0.3333, 0.0, 0.1632], ["Si", 0.1667, 0.1667, 0.1632], ["Si", 0.3333, 0.5, 0.1632], ["Si", 0.5, 0.8333, 0.1632], ["Si", 0.5, 0.3333, 0.1632], ["Si", 0.6667, 0.6667, 0.1632], ["Si", 0.8333, 0.0, 0.1632], ["Si", 0.6667, 0.1667, 0.1632], ["Si", 0.8333, 0.5, 0.1632], ["Si", 0.0, 0.8333, 0.1632], ["Si", 0.0, 0.3333, 0.1632], ["C", 1.0, 0.5, 0.1767], ["C", 0.1667, 0.8333, 0.1767], ["C", 0.0, 0.0, 0.1767], ["C", 0.1667, 0.3333, 0.1767], ["C", 0.3333, 0.6667, 0.1767], ["C", 0.3333, 0.1667, 0.1767], ["C", 0.5, 0.5, 0.1767], ["C", 0.6667, 0.8333, 0.1767], ["C", 0.5, 1.0, 0.1767], ["C", 0.6667, 0.3333, 0.1767], ["C", 0.8333, 0.6667, 0.1767], ["C", 0.8333, 0.1667, 0.1767], ["Si", 1.0, 0.5, 0.2176], ["Si", 0.1667, 0.8333, 0.2176], ["Si", 0.0, 0.0, 0.2176], ["Si", 0.1667, 0.3333, 0.2176], ["Si", 0.3333, 0.6667, 0.2176], ["Si", 0.3333, 0.1667, 0.2176], ["Si", 0.5, 0.5, 0.2176], ["Si", 0.6667, 0.8333, 0.2176], ["Si", 0.5, 1.0, 0.2176], ["Si", 0.6667, 0.3333, 0.2176], ["Si", 0.8333, 0.6667, 0.2176], ["Si", 0.8333, 0.1667, 0.2176], ["C", 0.1667, 0.6667, 0.2312], ["C", 0.3333, 0.0, 0.2312], ["C", 0.1667, 0.1667, 0.2312], ["C", 0.3333, 0.5, 0.2312], ["C", 0.5, 0.8333, 0.2312], ["C", 0.5, 0.3333, 0.2312], ["C", 0.6667, 0.6667, 0.2312], ["C", 0.8333, 0.0, 0.2312], ["C", 0.6667, 0.1667, 0.2312], ["C", 0.8333, 0.5, 0.2312], ["C", 0.0, 0.8333, 0.2312], ["C", 0.0, 0.3333, 0.2312], ["H", 0.1667, 0.6667, 0.2543], ["H", 0.3333, 0.0, 0.2543], ["H", 0.1667, 0.1667, 0.2543], ["H", 0.3333, 0.5, 0.2543], ["H", 0.5, 0.8333, 0.2543], ["H", 0.5, 0.3333, 0.2543], ["H", 0.6667, 0.6667, 0.2543], ["H", 0.8333, 0.0, 0.2543], ["H", 0.6667, 0.1667, 0.2543], ["H", 0.8333, 0.5, 0.2543], ["H", 0.0, 0.8333, 0.2543], ["H", 0.0, 0.3333, 0.2543], ["B", 0.3104, 0.3473, 0.8743], ["O", 0.3639, 0.2033, 0.7653], ["O", 0.5356, 0.4715, 0.6297], ["Be", 0.1691, 0.3333, 0.7836], ["O", 0.72, 0.4925, 0.6736], ["O", 0.0129, 0.0674, 0.8351], ["O", 0.1781, 0.7381, 0.8828], ["Be", 0.8814, 0.0405, 0.7747], ["B", 0.1044, 0.189, 0.908], ["Be", 0.8252, 0.4941, 0.8834], ["O", 0.0244, 0.8987, 0.877], ["Be", 0.4353, 0.6831, 0.7428], ["O", 0.2241, 0.9827, 0.6608], ["B", 0.7683, 0.2331, 0.8228], ["O", 0.2773, 0.6408, 0.7449], ["O", 0.3812, 0.8676, 0.9179], ["O", 0.5256, 0.9837, 0.8766], ["B", 0.1635, 0.5054, 0.7443], ["B", 0.6225, 0.8537, 0.7824], ["B", 0.7271, 0.0065, 0.73], ["Be", 0.3427, 0.7057, 0.6622], ["O", 0.2972, 0.1458, 0.9654], ["O", 0.9001, 0.7217, 0.782], ["O", 0.1483, 0.796, 0.6219], ["B", 0.8324, 0.6427, 0.8405], ["B", 0.4143, 0.3263, 0.78], ["O", 0.3418, 0.4481, 0.853], ["O", 0.645, 0.9842, 0.92], ["O", 0.7448, 0.64, 0.7179], ["O", 0.1736, 0.1292, 0.9227], ["O", 0.2883, 0.5644, 0.6861], ["B", 0.1514, 0.4434, 0.6931], ["B", 0.2358, 0.4583, 0.836], ["B", 0.5857, 0.2325, 0.6815], ["Be", 0.6892, 0.7549, 0.7082], ["Be", 0.1836, 0.5745, 0.792], ["O", 0.0939, 0.4292, 0.7199], ["O", 0.1656, 0.8675, 0.8358], ["O", 0.0292, 0.5386, 0.6272], ["Be", 0.4424, 0.5776, 0.7948], ["O", 0.7919, 0.0942, 0.755], ["O", 0.8193, 0.6588, 0.6276], ["O", 0.1886, 0.7321, 0.6656], ["B", 0.8615, 0.6498, 0.9371], ["Be", 0.865, 0.7717, 0.6554], ["O", 0.5661, 0.2192, 0.7109], ["B", 0.1315, 0.8328, 0.6658], ["Be", 0.9558, 0.923, 0.8487], ["B", 0.0593, 0.1694, 0.8157], ["O", 0.8296, 0.8898, 0.9038], ["O", 0.5597, 0.3046, 0.9204], ["O", 0.8099, 0.1917, 0.6277], ["O", 0.1472, 0.3197, 0.8189], ["B", 0.6815, 0.1039, 0.7755], ["Be", 0.778, 0.7514, 0.8004], ["B", 0.9795, 0.4046, 0.8567], ["B", 0.2586, 0.746, 0.9056], ["O", 0.8343, 0.6688, 0.9646], ["B", 0.1673, 0.0989, 0.9514], ["O", 0.7653, 0.8833, 0.7869], ["O", 0.5049, 0.6559, 0.7155], ["O", 0.212, 0.8408, 0.9645], ["O", 0.4805, 0.0355, 0.6275], ["O", 0.899, 0.3387, 0.8336], ["O", 0.4376, 0.4587, 0.6825], ["Be", 0.3885, 0.0883, 0.6449], ["B", 0.131, 0.2741, 0.6548], ["Be", 0.1848, 0.5755, 0.9499], ["O", 0.764, 0.2209, 0.7937], ["O", 0.0333, 0.0186, 0.9649], ["O", 0.6804, 0.841, 0.6274], ["O", 0.5102, 0.9932, 0.9662], ["O", 0.5783, 0.1358, 0.7578], ["B", 0.6621, 0.0691, 0.8627], ["O", 0.2994, 0.5734, 0.8138], ["B", 0.7354, 0.5659, 0.6963], ["O", 0.0388, 0.5159, 0.9647], ["O", 0.5131, 0.7214, 0.7727], ["Be", 0.4363, 0.1202, 0.7749], ["Be", 0.3606, 0.9028, 0.9514], ["O", 0.351, 0.4129, 0.7793], ["B", 0.9936, 0.6848, 0.7863], ["O", 0.9699, 0.166, 0.9173], ["O", 0.6829, 0.3417, 0.9642], ["O", 0.7954, 0.5112, 0.9247], ["Be", 0.704, 0.5019, 0.6397], ["B", 0.6253, 0.494, 0.8098], ["B", 0.7358, 0.249, 0.641], ["O", 0.1163, 0.4372, 0.7707], ["O", 0.5927, 0.961, 0.7866], ["O", 0.7483, 0.5196, 0.8243], ["O", 0.7031, 0.3476, 0.626], ["O", 0.3422, 0.6622, 0.9654], ["O", 0.4094, 0.3166, 0.8852], ["B", 0.419, 0.5614, 0.6942], ["B", 0.5262, 0.9502, 0.9043], ["O", 0.6526, 0.1413, 0.8391], ["Be", 0.6582, 0.9893, 0.9536], ["O", 0.0915, 0.6537, 0.7912], ["O", 0.0355, 0.1499, 0.7855], ["O", 0.9164, 0.6375, 0.862], ["O", 0.5336, 0.3614, 0.7983], ["B", 0.6767, 0.3844, 0.937], ["O", 0.2909, 0.67, 0.6278], ["O", 0.3593, 0.0047, 0.799], ["O", 0.9932, 0.7852, 0.6719], ["O", 0.1316, 0.4807, 0.8555], ["O", 0.6996, 0.2255, 0.6693], ["O", 0.7543, 0.9026, 0.7238], ["O", 0.6638, 0.4144, 0.8758], ["O", 0.3021, 0.1505, 0.6252], ["O", 0.1694, 0.2776, 0.885], ["O", 0.156, 0.1681, 0.6638], ["O", 0.7828, 0.076, 0.8717], ["B", 0.1528, 0.6768, 0.6352], ["O", 0.6369, 0.8304, 0.9657], ["O", 0.1584, 0.3258, 0.6272], ["O", 0.504, 0.5367, 0.9644], ["Be", 0.4992, 0.6737, 0.9586], ["O", 0.6054, 0.6093, 0.805], ["O", 0.9424, 0.4378, 0.8831], ["O", 0.6306, 0.0375, 0.7164], ["O", 0.7292, 0.7743, 0.6718], ["B", 0.9303, 0.8531, 0.9008], ["Be", 0.973, 0.205, 0.9496], ["B", 0.5934, 0.1324, 0.7279], ["O", 0.1231, 0.306, 0.9647], ["O", 0.0335, 0.99, 0.6276], ["B", 0.1654, 0.0687, 0.6449], ["B", 0.6325, 0.7971, 0.6553], ["Be", 0.1134, 0.5551, 0.886], ["Be", 0.8139, 0.0268, 0.901], ["Be", 0.4633, 0.3761, 0.6594], ["O", 0.0807, 0.3357, 0.6742], ["O", 0.2107, 0.6072, 0.9161], ["O", 0.8442, 0.7743, 0.8331], ["O", 0.9483, 0.7592, 0.9191], ["B", 0.5471, 0.3487, 0.8923], ["O", 0.8179, 0.1363, 0.965], ["B", 0.2653, 0.9374, 0.818], ["O", 0.507, 0.7775, 0.6652], ["O", 0.4806, 0.2358, 0.6649], ["Be", 0.0793, 0.7903, 0.866]]}, "definitions": "The barrier for holes is the channel's valence edge less the insulator's, and that for electrons is the insulator's conduction edge less the channel's. By our own rule, the glass's valence edge passes over one filled level for every 20 anions, which in oxides usually puts it 0.2 to 0.7 eV under the highest, and with nitrogen can put it further. Its conduction edge passes over up to as many empty levels that are spread over fewer than ten atoms.", "run_times": ["r²SCAN and HSE06 on the channel's crystal (8 atoms): 8 s on 16 vCPUs (Intel Xeon).", "melt, quench and vibrations of the glass with PET-MAD, 6 runs (138 atoms): 2,445 to 4,229 s each on 4 vCPUs (AMD EPYC).", "r²SCAN relaxation of the glass in the DFT code, 6 runs (138 atoms): 174 to 626 s each on 16 vCPUs (Intel Xeon).", "levels of the glass in the DFT code, once with HSE06 and twice with dielectric-dependent PBE0, 6 runs (138 atoms): 273 to 420 s each on 16 vCPUs (Intel Xeon).", "melt and quench of the insulator on the channel with PET-MAD, 10 runs (311 atoms): 763 to 2,041 s each on 16 vCPUs (AMD EPYC, Intel Xeon).", "r²SCAN relaxation of the stack in the DFT code, 10 runs (407 atoms): 198 to 306 s each on 16 vCPUs (Intel Xeon)."]}